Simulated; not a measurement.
{"formula": "Co3Sn4", "space_group": "R-3m", "property": "plasma frequency and Fermi velocity", "method": {"name": "r²SCAN", "program": "The DFT code and BoltzTraP2 26.3.1", "known_error": "In our tests on 28 metals, its plasma frequencies missed the measured ones by 13% in the median and were mostly too high, most of all in the magnets Fe and FeSn, at 1.7 and 2.6 times the measured."}, "notes": ["BoltzTraP2 interpolated the bands from 111 irreducible k-points. The sums over the Fermi surface are at 300 K, without spin–orbit coupling. The plasma frequency is Drude's, unscreened. All electrons are taken to have one mean free path λ, which isn't calculated. Correlations that make electrons heavier are left out.", "These are the figures of the magnetic order that is given, and can change much with that order.", "The remaining notes are on the crystal's structure and ground state.", "r²SCAN puts the magnetic metals Cr, Fe and Co too low in energy beside many of their compounds, so one that has been made can seem unstable, most of all where that element is among its competing phases. r²SCAN puts grey tin, the reference for Sn, about 0.1 eV per atom too far below white tin, the metal (against the real difference in Mehl et al., arXiv:2010.07168). So a metal's formation energy can be about 0.1 eV too high for each Sn atom, as our fit to measured intermetallics also finds, with a wide scatter. That changes its energy above the hull only where elemental Sn is a competing phase.", "r²SCAN can give a metal moments that are too large, or that the real one lacks, and can choose the wrong order."], "caution": "The crystal's structure or ground state is in some doubt; see the notes after the results.", "values": {"plasma_frequency_eV": 4.04, "rms_fermi_velocity_1e5_m_per_s": 5.41, "resistivity_times_mean_free_path_1e-16_ohm_m2": 17.4, "lowest_plasma_frequency_eV": 1.01, "highest_plasma_frequency_eV": 4.89, "resistivity_times_mean_free_path_along_best_axis_1e-16_ohm_m2": 11.9, "resistivity_times_mean_free_path_along_worst_axis_1e-16_ohm_m2": 243}, "structure": {"cell": {"a": 4.158, "c": 25.814}, "sites": [["Co", "3a", 0, 0, 0], ["Co", "6c", 0, 0, 0.0916], ["Sn", "6c", 0, 0, 0.2006], ["Sn", "6c", 0, 0, 0.3801]], "relaxed_in": "r²SCAN", "starting_structure": "a calculated one from the Alexandria database"}, "ground_state": {"method": "r²SCAN", "program": "dft", "energy_above_hull_meV_per_atom": 91, "magnetic_order": "antiferromagnetic"}, "notes_on_the_results": {"notes": ["The plasma frequency is 4.89 eV in the ab plane and 1.01 along c, with a root mean square of 4.04. On their own k-mesh, these sums have 0.39 states per eV and atom at the Fermi level.", "The resistivity times λ is 11.9 × 10⁻¹⁶ Ω m² in the ab plane and 243 along c, with a harmonic mean of 17.4.", "The remaining notes are on the crystal's structure and ground state.", "Another structure of this formula, one built by analogy with a form of Ni₃Sn₄, in space group C2/m, lies 20 meV per atom below the crystal."]}, "run_times": {"this_property": ["r²SCAN single point with band energies, 3 runs (14 atoms, 361 k-points, spin-polarised): from 22 s (bands at 40 k-points) to 83 s (bands at 320 k-points) on 16 vCPUs (AMD EPYC), summing to 2.3 min.", "BoltzTraP2, band interpolation and Boltzmann transport, 2 runs (14 atoms, 22 bands): 10 s (111 irreducible k-points) and 11 s (40 irreducible k-points) on 4 vCPUs (AMD EPYC).", "Together these used 38 vCPU-minutes."]}}